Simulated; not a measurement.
{"formula": "C6H18Cl2CoN18O4", "space_group": "P1", "property": "refractive index and optical absorption", "method": {"name": "r²SCAN+rVV10 by independent particles, moved to HSE06's gap, without excitons, local fields, phonons or spin–orbit coupling", "program": "dft", "known_error": "We have no test on magnets, and in our tests on 54 other crystals with direct gaps over 1.2 eV, it missed the refractive index measured below the gap by 3% on average."}, "notes": ["The onsets share the error of HSE06's gap. In our tests on 44 magnetic insulators of 3d metals, HSE06 missed the measured gap, mostly an edge of absorption, by 0.7 eV on average, and was usually too wide.", "Coordinates of k are in the reciprocal axes of the conventional cell.", "The remaining notes are on the crystal's structure and ground state.", "Without a U, the gap in r²SCAN+rVV10 of a compound with moments on an open d shell can be several times too narrow.", "r²SCAN+rVV10 can choose the wrong magnetic order, or give one to a crystal that really has none."], "caution": "Some of these results are doubtful; see the notes after them.", "values": {"refractive_index_at_long_wavelengths": 1.66, "electronic_permittivity": 2.76, "refractive_index_at_589_nm": 1.68, "refractive_index_at_589_nm_by_polarisation": {"nearly perpendicular to the ac plane": 1.65, "at 6° from c": 1.67, "nearly perpendicular to the bc plane": 1.71}, "birefringence_at_long_wavelengths": 0.056, "birefringence_at_589_nm": 0.059, "abbe_number": 60, "onset_of_direct_absorption_at_1_per_μm_eV": 5.65, "onset_above_band_gap_eV": 1.51, "onset_of_direct_absorption_at_10_per_μm_eV": 6.52, "direct_absorption_at_589_nm_per_μm": 0, "efficiency_of_an_ideal_solar_cell_0.5_μm_thick_by_direct_absorption_percent": 0.0}, "structure": {"cell": {"a": 6.112, "b": 8.982, "c": 9.186, "alpha": 119.19, "beta": 90.38, "gamma": 90.92}, "sites": [["Co", "1a", 0, 0, 0], ["C", "1a", 0.0758, 0.3178, 0.0274], ["C", "1a", 0.0804, 0.9829, 0.2807], ["C", "1a", 0.0935, 0.7183, 0.6907], ["C", "1a", 0.3994, 0.324, 0.9336], ["C", "1a", 0.4087, 0.0758, 0.3757], ["C", "1a", 0.4132, 0.6071, 0.6641], ["O", "1a", 0.1243, 0.331, 0.6733], ["O", "1a", 0.7963, 0.1806, 0.662], ["O", "1a", 0.8095, 0.4823, 0.8132], ["O", "1a", 0.8185, 0.3384, 0.5181], ["N", "1a", 0.1576, 0.1635, 0.9618], ["N", "1a", 0.1674, 0.0491, 0.1932], ["N", "1a", 0.176, 0.4959, 0.4082], ["N", "1a", 0.1919, 0.7939, 0.8377], ["N", "1a", 0.1949, 0.5965, 0.0688], ["N", "1a", 0.1947, 0.9399, 0.5126], ["N", "1a", 0.2249, 0.4234, 0.0139], ["N", "1a", 0.2264, 0.5996, 0.5773], ["N", "1a", 0.2275, 0.9967, 0.3972], ["N", "1a", 0.3644, 0.1674, 0.9026], ["N", "1a", 0.378, 0.1064, 0.2519], ["N", "1a", 0.3982, 0.7243, 0.8202], ["N", "1a", 0.7869, 0.2395, 0.1381], ["N", "1a", 0.8141, 0.866, 0.0781], ["N", "1a", 0.8184, 0.918, 0.7905], ["N", "1a", 0.8739, 0.3576, 0.0916], ["N", "1a", 0.8753, 0.9161, 0.2474], ["N", "1a", 0.8873, 0.7536, 0.6636], ["H", "1a", 0.1671, 0.3732, 0.3858], ["H", "1a", 0.2094, 0.0438, 0.6285], ["H", "1a", 0.2114, 0.6148, 0.9682], ["H", "1a", 0.3059, 0.5084, 0.3451], ["H", "1a", 0.3211, 0.6599, 0.151], ["H", "1a", 0.3212, 0.8606, 0.4973], ["H", "1a", 0.5431, 0.3727, 0.9019], ["H", "1a", 0.5505, 0.5259, 0.6069], ["H", "1a", 0.5538, 0.1061, 0.4532], ["H", "1a", 0.6254, 0.2185, 0.1051], ["H", "1a", 0.6514, 0.8892, 0.076], ["H", "1a", 0.6567, 0.9046, 0.8107], ["H", "1a", 0.7982, 0.2909, 0.2645], ["H", "1a", 0.8267, 0.8338, 0.2889], ["H", "1a", 0.8295, 0.0024, 0.7459], ["H", "1a", 0.834, 0.7373, 0.0052], ["H", "1a", 0.8411, 0.4829, 0.1693], ["H", "1a", 0.8417, 0.7224, 0.5446], ["Cl", "1a", 0.599, 0.677, 0.3388], ["Cl", "1a", 0.8879, 0.3333, 0.667]], "relaxed_in": "r²SCAN+rVV10", "starting_structure": "a measured one from the Crystallography Open Database"}, "ground_state": {"method": "r²SCAN+rVV10", "program": "dft", "energy_above_hull_meV_per_atom": 431, "magnetic_order": "ferromagnetic", "kind_of_order_is_decided_in_this_method": false}, "notes_on_the_results": {"notes": ["Every transition is moved up by 2.68 eV, which makes the least direct gap 4.15 eV, as in HSE06. That is also its band gap, to within 0.02 eV.", "The transition across r²SCAN+rVV10's least direct gap, at the zone-boundary point k = (0, 0.5, 0), is forbidden or nearly so: its Kane energy 2|p|²/m is under 0.01 eV. No transition at that point up to 3.0 eV higher has a mean Kane energy of 1 eV.", "Direct absorption that is under 1 per μm, but can still matter in a thick piece, begins at the least direct gap of 4.15 eV.", "Some polarisation reaches 1 per μm at 4.15 eV, and each has done so by 5.63 eV. But they don't all reach it at once until 6.27 eV.", "Up to 11 eV, the mean ε₂, smoothed by 0.1 eV, has peaks of 0.70 at 6.6 eV, 1.8 at 8.1 eV, 2.2 at 8.8 eV and 3.0 at 10.6 eV.", "The shift exceeds the gap that it corrects, so the strength of the absorption near the edge is uncertain. Where that absorption is strong, the index is uncertain too, even at long wavelengths. In a magnet one shift for all transitions is crude, and those within an ion's own shell, which colour many such crystals, are missing.", "The remaining notes are on the crystal's structure and ground state.", "Its volume ends 7% smaller than in the measured structure from which it began. The calculation leaves out thermal and zero-point expansion.", "An atom of Co has a shortest bond of 1.89 Å, against 2.06 in the starting structure. So it may have ended in a lower spin state than the real crystal's, and then the structure, moments and gap aren't the real one's.", "The crystal's relaxation began in space group P3 with 49 atoms in the primitive cell, and didn't keep that symmetry.", "The magnetic order is undecided, since the orders that were compared may have ended in different structures or states."]}, "run_times": {"this_property": ["HSE06 single point with band energies (49 atoms, 24 k-points, bands at 6 k-points, spin-polarised): 2.7 min on 32 vCPUs (Intel Xeon).", "r²SCAN+rVV10 single point with independent-particle optics (49 atoms, 96 k-points, 48-point k-mesh for the optics, 211 bands, k·p interpolation between the k-points, spin-polarised): 7.7 min on 16 vCPUs (Intel Xeon).", "r²SCAN+rVV10 single point with independent-particle optics (49 atoms, 96 k-points, 1 k-point for the optics, 63 empty bands, spin-polarised): 3.2 min on 16 vCPUs (AMD EPYC).", "Together these used 4.3 vCPU-hours."]}}